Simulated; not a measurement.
{"formula": "MnGeOS", "space_group": "Pbca", "property": "relaxed structure and formation energy", "method": {"name": "r²SCAN", "program": "dft", "known_error": "On compounds other than oxides and halides in our tests, it missed measured formation enthalpies by 0.06 eV per atom and volumes by 1.6% on average. Its competing phases and elements may have used any of our builds. Put on one zero, their energies agreed within 0.13 meV per atom in nine of ten, but about one magnetic run in fifty ended in another state."}, "notes": ["A learned potential took the relaxation's first steps, and DFT finished it. No distortion of lower symmetry was looked for, except any that an order of spins or orbitals brings, so the crystal may be unstable against one.", "The hull is built from a list of measured and predicted phases of these elements, in the same method. Most of those were relaxed by a learned potential and then loosely by DFT, which in a few left the potential's cell as it was.", "In our tests the cohesive energies of 22 transition metals missed by 0.4 eV per atom on average, and a compound carries its elements' errors in proportion.", "r²SCAN can choose the wrong magnetic order, or give one to a crystal that really has none."], "caution": "Some of these results are doubtful; see the notes after them.", "structure": {"cell": {"a": 6.085, "b": 8.047, "c": 11.095}, "sites": [["Mn", "8c", 0.0936, 0.2121, 0.0738], ["Ge", "8c", 0.2038, 0.4916, 0.7492], ["O", "8c", 0.0454, 0.1316, 0.7286], ["S", "8c", 0.2471, 0.5713, 0.4548]], "relaxed_in": "r²SCAN", "before_relaxation": {"source": "a calculated one from the Open Quantum Materials Database", "space_group": "Pbca", "cell": {"a": 6.323, "b": 7.824, "c": 11.325}, "sites": [["Mn", "8c", 0.0844, 0.2116, 0.0701], ["Ge", "8c", 0.2051, 0.5002, 0.7493], ["O", "8c", 0.0425, 0.1448, 0.7293], ["S", "8c", 0.2492, 0.5543, 0.4546]]}}, "values": {"formation_energy_eV_per_atom": -0.996, "energy_above_hull_meV_per_atom": 246, "cohesive_energy_eV_per_atom": 4.22, "band_gap_eV": 1.06, "gap_is_direct": true, "least_direct_gap_eV": 1.06, "density_g_per_cm3": 4.29, "volume_Å3_per_atom": 16.98, "magnetic_order": "antiferromagnetic", "kind_of_order_is_decided_in_this_method": true, "net_moment_μB_per_formula_unit": 0.0, "dimensions_of_bonding": 3, "is_polar": false, "nearest_neighbours_Å": {"Ge–O": 1.9, "Mn–O": 2.15, "Ge–S": 2.36}, "neighbours": {"Mn": "1 O at 2.15 Å, 3 S (1 at 2.38, 1 at 2.39 and 1 at 2.80 Å) and 1 Ge at 2.63 Å [MnOS₃, with angles of 81 to 154°]", "Ge": "2 O at 1.90 and 1.91 Å (108° apart), 1 S at 2.36 Å and 1 Mn at 2.63 Å [GeO₂S, with angles of 96, 98 and 108°]", "O": "2 Ge at 1.90 and 1.91 Å (106° apart) and 1 Mn at 2.15 Å", "S": "1 Ge at 2.36 Å and 3 Mn (1 at 2.38, 1 at 2.39 and 1 at 2.80 Å)"}, "shortest_distances_of_other_pairs_Å": {"Ge–Ge": 3.04, "Mn–Mn": 3.51}, "lowest_mixture_of_other_formulas": [{"formula": "MnS", "space_group": "F-43m", "share_of_atoms": 0.5, "formation_energy_eV_per_atom": -1.12, "structure_is_from": "the Materials Project"}, {"formula": "GeO2", "space_group": "P4_2/mnm", "share_of_atoms": 0.375, "formation_energy_eV_per_atom": -1.818, "structure_is_from": "the Materials Project"}, {"formula": "Ge", "share_of_atoms": 0.125}], "energy_above_that_mixture_meV_per_atom": 246}, "notes_on_the_results": {"notes": ["Through its 1 O and 3 S, Mn shares an edge with 1 Mn, and corners with 4 Mn (Mn–S–Mn 95 to 118°) and 5 Ge. Through its 2 O and 1 S, Ge shares corners with 5 Mn and 2 Ge (Ge–O–Ge 106°).", "The formation energy is relative to antiferromagnetic δ-Mn (lower in r²SCAN than its usual form), diamond Ge, O₂ molecules and orthorhombic S₈.", "Another structure of this formula, one from OQMD in space group Pca2_1, lies 87 meV per atom below the crystal. That structure has a formation energy of −1.083 eV per atom and 18.5 Å³ per atom, and is listed with 16 atoms in its primitive cell. On its own mesh of k-points, that structure's gap is 1.8 eV in r²SCAN (a full calculation may find another magnetic order, and a gap that differs by about 1 eV).", "The MnS in the mixture lies 45 meV per atom below its usual form, which is in space group Fm-3m (COD 9008675).", "The band gap is direct, at Γ.", "Without a U, the gap in r²SCAN of a compound with moments on an open d shell can be several times too narrow."]}, "run_times": {"relaxation_and_ground_state": ["The learned potential PET-OMat, first guess at the structure, which DFT may not use (32 atoms): 10 s on 4 vCPUs (AMD EPYC).", "r²SCAN single point (32 atoms, 16 k-points, spin-polarised): 33 s on 4 vCPUs (AMD EPYC).", "r²SCAN single point, 37 runs (spin-polarised): from 6 s to 68 s (both of those: 32 atoms, 24 k-points, light settings) on 16 vCPUs, summing to 10 min.", "r²SCAN relaxation, 2 runs (32 atoms, 36 k-points, spin-polarised, 8 steps): 39 to 54 s each on 16 vCPUs.", "r²SCAN single point with band energies, 2 runs (32 atoms, 72 k-points, spin-polarised): 38 s (bands at 5 k-points) and 1.8 min (bands at 56 k-points) on 16 vCPUs (Intel Xeon).", "Together these used 3.9 vCPU-hours."]}}